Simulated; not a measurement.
{"formula": "La12Co5Bi", "space_group": "Immm", "property": "relaxed structure and formation energy", "method": {"name": "r²SCAN", "program": "dft", "known_error": "On magnetic metals in our tests, it missed measured formation enthalpies by 0.08 eV per atom and volumes by 2% on average. Its competing phases and elements may have used any of our builds. Put on one zero, their energies agreed within 0.13 meV per atom in nine of ten, but about one magnetic run in fifty ended in another state."}, "notes": ["A learned potential took the relaxation's first steps, and DFT finished it. No distortion of lower symmetry was looked for, except any that an order of spins or orbitals brings, so the crystal may be unstable against one.", "The values with spin–orbit coupling rest on a further run, with no atom moved and the spins started along c. All the others leave it out.", "The hull is built from a list of measured and predicted phases of these elements, in the same method. Most of those were relaxed by a learned potential and then loosely by DFT, which in a few left the potential's cell as it was.", "In our tests the cohesive energies of 22 transition metals missed by 0.4 eV per atom on average, and a compound carries its elements' errors in proportion.", "Without spin–orbit coupling, which lowers free atoms of Tl, Pb, Bi and Po, the cohesive energy is too high.", "The states at the Fermi level are averaged over about 0.1 eV.", "A label such as La1 counts that element's sites, in the structure's order.", "The formation energy is relative to double hcp La, ferromagnetic fcc Co (lower in r²SCAN than its usual form) and rhombohedral Bi.", "Our list of phases has no other structure of this formula, so none was compared.", "r²SCAN puts the magnetic metals Cr, Fe and Co too low in energy beside many of their compounds, so one that has been made can seem unstable, most of all where that element is among its competing phases. In our tests, the formation energies of CoSb, Co₂P, Zr₂Co, HfCo₂, FeGe, FeSi and Cr₃Si lay about 0.1 to 0.2 eV per atom above measured ones, but those of Pt's alloys with Cr or Fe (CrPt₃, FePt, FePt₃ and Fe₃Pt) lay about as far below.", "r²SCAN can give a metal moments that are too large, or that the real one lacks, and can choose the wrong order."], "structure": {"cell": {"a": 9.954, "b": 10.179, "c": 10.296}, "sites": [["La", "8l", 0, 0.1853, 0.1867], ["La", "8m", 0.3185, 0, 0.3242], ["La", "8n", 0.3048, 0.1806, 0], ["Co", "2a", 0, 0, 0], ["Co", "4g", 0, 0.3638, 0], ["Co", "4j", 0.5, 0, 0.113], ["Bi", "2c", 0.5, 0.5, 0]], "relaxed_in": "r²SCAN", "before_relaxation": {"source": "a calculated one from the Alexandria database", "space_group": "Immm", "cell": {"a": 9.8, "b": 10.106, "c": 10.419}, "sites": [["La", "8l", 0, 0.185, 0.1894], ["La", "8m", 0.316, 0, 0.3265], ["La", "8n", 0.3119, 0.1765, 0], ["Co", "2a", 0, 0, 0], ["Co", "4g", 0, 0.3604, 0], ["Co", "4j", 0.5, 0, 0.1307], ["Bi", "2c", 0.5, 0.5, 0]]}}, "values": {"formation_energy_eV_per_atom": -0.149, "energy_above_hull_meV_per_atom": 57, "cohesive_energy_eV_per_atom": 4.21, "band_gap_eV": 0.0, "states_at_fermi_level_per_eV_per_atom": 0.79, "unenhanced_sommerfeld_coefficient_mJ_per_K2_per_mol_of_atoms": 1.86, "density_g_per_cm3": 6.91, "volume_Å3_per_atom": 28.98, "magnetic_order": "ferrimagnetic", "kind_of_order_is_decided_in_this_method": true, "net_moment_μB_per_formula_unit": 0.26, "formation_energy_with_spin_orbit_eV_per_atom": -0.146, "band_gap_with_spin_orbit_eV": 0.0, "states_at_fermi_level_with_spin_orbit_per_eV_per_atom": 0.78, "dimensions_of_bonding": 3, "is_polar": false, "nearest_neighbours_Å": {"Co–Co": 2.33, "La–Co": 2.65, "La–Bi": 3.65}, "neighbours": {"La1": "2 Co at 2.65 and 2.69 Å (88° apart), 10 La at 3.59 to 4.01 Å and 1 Bi at 3.74 Å [1 more Co at 3.81 Å]", "La2": "3 Co (1 at 2.83 and 2 at 2.91 Å), 10 La at 3.61 to 3.95 Å and 1 Bi at 3.65 Å", "La3": "4 Co (2 at 2.92, 1 at 3.55 and 1 at 3.56 Å, the nearest two 47° apart), 10 La at 3.59 to 4.01 Å and 1 Bi at 3.79 Å", "Co1": "8 La (4 at 2.69 and 4 at 3.55 Å)", "Co2": "8 La (2 at 2.65, 4 at 2.91 and 2 at 3.56 Å) and 1 Co at 2.77 Å", "Co3": "1 Co at 2.33 Å and 6 La (2 at 2.83 and 4 at 2.92 Å)", "Bi": "12 La (4 at 3.65, 4 at 3.74 and 4 at 3.79 Å) [icosahedron]"}, "lowest_mixture_of_other_formulas": [{"formula": "La4Co", "space_group": "I4_1/amd", "share_of_atoms": 0.463, "formation_energy_eV_per_atom": -0.05, "structure_is_from": "Alexandria"}, {"formula": "La3CoBi", "space_group": "Pnma", "share_of_atoms": 0.278, "formation_energy_eV_per_atom": -0.593, "structure_is_by_analogy": true}, {"formula": "LaCo", "space_group": "P6_3/mmc", "share_of_atoms": 0.259, "formation_energy_eV_per_atom": -0.07, "structure_is_from": "our own calculations"}], "energy_above_that_mixture_meV_per_atom": 57}, "run_times": {"relaxation_and_ground_state": ["The learned potential PET-OMat, first guess at the structure, which DFT may not use (18 atoms): 9 s on 4 vCPUs (AMD EPYC).", "r²SCAN single point, 2 runs (18 atoms): 28 s (96 k-points, light settings) and 74 s (3×3×3 k-mesh, spin-polarised) on 4 vCPUs.", "r²SCAN single point, 13 runs (spin-polarised): from 21 s (18 atoms, 96 k-points, light settings) to 1.7 min (36 atoms, 48 k-points, light settings) on 16 vCPUs, summing to 12 min.", "r²SCAN relaxation (18 atoms, 72 k-points, spin-polarised, 9 steps): 97 s on 16 vCPUs (AMD EPYC).", "r²SCAN single point with band energies (18 atoms, 192 k-points, bands at 107 k-points, spin-polarised): 2.8 min on 16 vCPUs (AMD EPYC).", "r²SCAN single point with density of states (18 atoms, 32 k-points, 256-point k-mesh for the density of states, spin-polarised): 54 s on 16 vCPUs (AMD EPYC).", "r²SCAN+SOC single point with density of states (18 atoms, 32 k-points, 256-point k-mesh for the density of states): 2.8 min on 16 vCPUs (AMD EPYC).", "Together these used 5.5 vCPU-hours."]}}